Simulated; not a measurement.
{"formula": "MgZnTi2O6", "space_group": "R3", "property": "piezoelectric response", "method": {"name": "r²SCAN, from the Berry phases and stresses of strained cells, the Born charges and the vibrations at Γ, at 0 K", "program": "dft", "known_error": "In our tests of r²SCAN on three crystals like wurtzite, d₃₃ was 2 to 20% from the measured one, and a soft crystal's coefficients, or those whose electrons' and atoms' parts largely cancel, can be much further off."}, "notes": ["The coefficients are the independent ones of one domain, in Voigt's notation, with x along a and y in the plane of a and b. e is for a held strain, and d for a free crystal. Both change sign in the inverted crystal.", "The remaining notes are on the crystal's structure and ground state.", "In a wide-gap oxide of Ti, V, Nb, Ta, Mo or W, the gap in r²SCAN is typically 0 to 15% below the measured edge of absorption, by our tests."], "caution": "Some of these results are doubtful; see the notes after them.", "structure": {"cell": {"a": 5.06, "c": 13.89}, "sites": [["Mg", "3a", 0, 0, 0], ["Zn", "3a", 0, 0, 0.2847], ["Ti", "3a", 0, 0, 0.4995], ["Ti", "3a", 0, 0, 0.7895], ["O", "9b", 0.0167, 0.6482, 0.0669], ["O", "9b", 0.0399, 0.3506, 0.5592]], "relaxed_in": "r²SCAN", "starting_structure": "a calculated one from the Materials Project"}, "values": {"largest_longitudinal_e_C_per_m2": 0.36, "largest_longitudinal_d_pC_per_N": 2.5, "largest_shear_d_pC_per_N": 4.8, "size_of_hydrostatic_d_pC_per_N": 0.8, "largest_longitudinal_g_mV_m_per_N": 12.7, "largest_thickness_coupling_k2_percent": 0.2, "largest_shear_thickness_coupling_k2_percent": 0.6, "largest_clamped_film_e31f_C_per_m2": 0.39, "largest_harvesting_figure_GPa": 0.75, "e_C_per_m2": {"e11": 0.1, "e14": -0.13, "e15": -0.24, "e22": -0.07, "e31": -0.25, "e33": -0.02}, "d_pC_per_N": {"d11": 0.8, "d14": -2.4, "d15": -4.2, "d22": -0.8, "d31": -0.6, "d33": 0.3}, "elastic_constants_GPa": {"C11": 346, "C12": 160, "C13": 102, "C33": 278, "C44": 64.7, "C14": 18.0, "C15": 1.2}}, "ground_state": {"method": "r²SCAN", "program": "dft", "energy_above_hull_meV_per_atom": 4, "magnetic_order": "none"}, "notes_on_the_results": {"notes": ["The longitudinal e is largest in size along (x, y, z) = (0.28, 0.81, 0.52), at −0.36 C/m². Of that, +0.02 comes from the electrons with the atoms held, and −0.38 from the atoms' shifts, which follow the vibration at 187 cm⁻¹ (66% Zn, 19% O and 14% Ti, by kinetic energy).", "A plate's most nearly longitudinal thickness vibration has a coupling k² of up to 0.2%, with the plate's normal along (x, y, z) = (0.18, 0.77, 0.61). Along it, the static permittivity with the cell held is 21.0, and the stiffness against stretching is 265 GPa. A shear thickness vibration's k² is up to 0.6%, with the normal along (x, y, z) = (0.68, 0.73, 0.03). Its motion is along (x, y, z) = (−0.32, 0.23, 0.92), with an e of 0.27 C/m² in size and a stiffness at zero field of 57.8 GPa. The static permittivity along that normal is 23.7.", "In a film that its substrate holds in the plane, the transverse coefficient e₃₁,f, which is the charge on its faces for a stretch in the plane, is up to 0.39 C/m² in size, with the film's normal along (x, y, z) = (0.09, 0.92, 0.39). With that normal, e₃₁,f is +0.39 C/m² for a stretch along (x, y, z) = (0.53, −0.38, 0.76), against +0.09 for one across that. Of the +0.39, −0.06 comes from the electrons with the atoms held, and +0.45 from the atoms' shifts, to which the vibration at 187 cm⁻¹ (66% Zn, 19% O and 14% Ti, by kinetic energy) gives +0.60. The harvesting figure e₃₁,f²/ε is up to 0.75 GPa, with the normal along (x, y, z) = (0.08, 0.90, 0.43), where the film's relative permittivity is 22.5.", "In size, the largest longitudinal d is 2.5 pC/N, along (x, y, z) = (0.24, 0.85, 0.47). The largest voltage coefficient g of a plate with electrodes on its faces, which is d over the free crystal's permittivity, both along its normal, is 12.7 mV m/N, along (x, y, z) = (0.23, 0.82, 0.52). The largest shear coefficient of any cut is 4.8 pC/N in size, with the field along (x, y, z) = (0.71, 0.71, 0.05), and the shear in a plane that contains the field. The hydrostatic coefficient, which is the polarisation that an equal pressure on all sides gives, is 0.8 pC/N in size. For a field along the polar axis, in whichever sense gives the larger result, the least of the three principal strain coefficients is −0.3 pC/N. That is no further from zero than its error of 0.8 pC/N, so its sign isn't settled."]}, "run_times": {"this_property": ["r²SCAN DFPT Γ-point phonons, permittivity and Born charges with their ground state (10 atoms, 98 k-points, further k-points of its own for the field's response): 72 s on 4 vCPUs (Intel Xeon Platinum 8124M).", "r²SCAN single point with Berry-phase polarisation, 5 runs (10 atoms, 5×5×5 k-mesh): 10 to 19 s each on 4 vCPUs (Intel Xeon), summing to 84 s.", "Together these used 10 vCPU-minutes."]}}